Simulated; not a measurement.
{"formula": "Sr2CaZn4Ga3", "space_group": "P-4m2", "property": "optical response and colour of a metal", "method": {"name": "r²SCAN", "program": "dft", "known_error": "In our tests on 21 metals, its reflectance near 633 nm missed the measured one by 4 percentage points in the median, but by 19 to 28 in copper, TiN and AuAl₂, and in an earlier test by 38 in VN."}, "notes": ["The spectrum is that of independent particles, without local fields or spin–orbit coupling. The free electrons' damping isn't calculated, but taken as 0.1 eV. The transitions between bands are smeared by 0.1 eV, and their lifetimes, which would smooth peaks and dips, are left out.", "A reflectance is a flat surface's at normal incidence, and the colour is that of its mirror reflection in daylight. They and ε are means over polarisations. The film is free-standing and has that mean ε, and the sunlight is AM1.5G. The sphere is far smaller than the wavelength, and a value for a range is a mean over photon energy.", "The lowest plasmon is taken as the first energy at which ε₁ rises through zero with an ε₂ under 2, or under 5 if that zero is sharp. The strongest peak of energy loss can lie far higher. Over 8 eV ε₁ often grazes zero, so the plasmon can be many eV wide, and another zero could have counted. Its energy hasn't been tested against measurement."], "values": {"unscreened_plasma_energy_of_free_electrons_eV": 4.31, "least_unscreened_plasma_energy_over_polarisations_eV": 3.84, "polarisation_of_plasmon_and_onset": "across c", "lowest_plasmon_eV": 11.7, "interband_onset_eV": null, "reflectance_percent": {"450 nm": 61, "550 nm": 59, "633 nm": 57, "650 nm": 56}, "permittivity_at_633_nm": {"ε1": -2.5, "ε2": 22}, "interband_ε2": {"0.5 eV": 65, "0.75 eV": 38, "1 eV": 23, "1.25 eV": 17, "1.5 eV": 19, "2 eV": 22, "3 eV": 12, "5 eV": 4.7}, "plasmonic_quality_−ε1/ε2_at_633_nm": 0.11, "colour_CIELAB": {"L*": 81, "a*": 0, "b*": -1, "C*": 1}, "sunlight_absorbed_by_an_opaque_piece_percent": 38, "daylight_through_a_10_nm_film_percent": 23, "width_of_hyperbolic_range_eV": 0.0, "absorption_of_a_small_sphere_in_water_um2_per_um3": {"400 to 700 nm": 15, "700 to 1350 nm": 6.9}, "mean_interband_ε2_from_800_to_2500_nm": 29}, "structure": {"cell": {"a": 4.414, "c": 11.569}, "sites": [["Sr", "2g", 0, 0.5, 0.2784], ["Ca", "1a", 0, 0, 0], ["Zn", "1c", 0.5, 0.5, 0.5], ["Zn", "1d", 0, 0, 0.5], ["Zn", "2g", 0, 0.5, 0.839], ["Ga", "1b", 0.5, 0.5, 0], ["Ga", "2g", 0, 0.5, 0.6212]], "relaxed_in": "r²SCAN", "starting_structure": "a calculated one from the Alexandria database"}, "ground_state": {"method": "r²SCAN", "program": "dft", "energy_above_hull_meV_per_atom": 100, "magnetic_order": "none"}, "notes_on_the_results": {"notes": ["The free electrons' plasma energy is 4.31 eV (4.5 across c and 3.8 along c). The plasmon is given for light polarised across c, where the crystal conducts best. That polarisation's ε₁ first rises through zero at 1.53 eV, but with an ε₂ of 16 that is too damped to count as a plasmon. The lowest zero that is sharp, or has little loss, is the plasmon at 11.70 eV.", "Up to 8 eV, the mean ε₂ of the transitions between bands has a local peak of 22 at 1.9 eV. For light polarised across c, the ε₂ of the transitions between bands is already over 1 at 0.3 eV, the lowest energy that is looked at, so no onset is given. A clear window, in which it stays under 1 just above the plasmon, is looked for only where the plasmon lies under 5 eV.", "At 633 nm, by axis, ε is 0.90 + 21i across c and −9.2 + 26i along c. Depending on the polarisation, it reflects 54% across c and 65% along c, a contrast of 11 points.", "The absorption of a small sphere of it in water has no strong, clear peak between 0.5 and 5 eV, but rises to 109 μm² per μm³ by 5 eV. The sphere's plasmon needs ε₁ near −3.5 and a small ε₂.", "From 1.53 eV to 1.99 eV, ε₁ is negative for one polarisation and positive for another. But to count as hyperbolic it has to be larger in size than ε₂ in both, and no such range is 0.05 eV wide. Within that stretch it comes nearest at 1.72 eV, where ε is 3.1 + 18i across c and −7.4 + 27i along c."]}, "run_times": {"this_property": ["r²SCAN single point with independent-particle optics (10 atoms, 256 k-points, 128-point k-mesh for the optics, 140 bands, k·p interpolation between the k-points): 2.6 min on 4 vCPUs (Intel Xeon)."]}}